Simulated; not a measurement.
{"formula": "Na4Zr2Si3O12", "space_group": "R-3c", "property": "dielectric response", "method": {"name": "r²SCAN perturbation theory, at 0 K", "program": "dft", "known_error": "In our tests against measurements, in r²SCAN, electronic permittivities under 5, in transition metals' compounds, were typically 10% off (4 crystals), and static ones under 20 were 4% off (85, mostly measured at room temperature)."}, "notes": ["The indices and the reflectance, at normal incidence, hold well below the gap and above the vibrations, and the polarisability is by Clausius and Mossotti's relation. A single permittivity is a mean over directions, and the single index and the reflectance follow from the mean electronic permittivity. The principal indices are listed lowest first, and the birefringence is their spread.", "Tensors have x along a and y in the plane of a and b, and a Born tensor is that of the atom at its site's listed position, with a row for each direction of the field. An element's sites are numbered in the structure's order.", "The listed frequencies are harmonic, at Γ and transverse, with each degenerate set given once. Stability away from Γ wasn't calculated.", "The remaining notes are on the crystal's structure and ground state.", "A measured crystal that otherwise matches it is reported with a distortion to a lower symmetry, which the calculated one lacks.", "The gap in r²SCAN is typically 20 to 30% too narrow, by our tests."], "values": {"static_permittivity": 11.9, "electronic_permittivity": 2.93, "ionic_permittivity": 8.97, "refractive_index": 1.71, "principal_refractive_indices": [1.689, 1.721, 1.721], "birefringence": 0.032, "reflectance_below_the_gap": 0.069, "electronic_polarisability_Å3_per_formula_unit": 25.2, "static_permittivity_tensor": [[11.2, 0, 0], [0, 11.2, 0], [0, 0, 13.3]], "electronic_permittivity_tensor": [[2.96, 0, 0], [0, 2.96, 0], [0, 0, 2.85]], "born_charges_e": [{"site": "Na1", "mean": 1.11, "tensor": [[1.01, -0.05, 0], [0.05, 1.01, 0], [0, 0, 1.32]]}, {"site": "Na2", "mean": 1.11, "tensor": [[1.18, 0, 0], [0, 1.11, -0.16], [0, -0.17, 1.05]]}, {"site": "Zr", "mean": 5.16, "tensor": [[5.31, -0.06, 0], [0.06, 5.31, 0], [0, 0, 4.85]]}, {"site": "Si", "mean": 3.48, "tensor": [[3.83, 0, 0], [0, 3.36, -0.02], [0, -0.63, 3.25]]}, {"site": "O1", "mean": -2.09, "tensor": [[-1.63, 0.64, 0.52], [0.69, -2.42, -0.92], [0.52, -1.05, -2.22]]}, {"site": "O2", "mean": -2.11, "tensor": [[-1.64, 0.57, 0.28], [0.68, -2.93, -0.67], [0.4, -0.75, -1.76]]}], "infrared_active_frequencies_cm-1": [56, 71, 75, 129, 147, 151, 156, 163, 164, 183, 193, 211, 232, 234, 257, 259, 312, 319, 320, 342, 390, 482, 492, 520, 575, 606, 893, 901, 901, 919, 944, 1067], "permittivity_that_each_adds": [0.0, 0.05, 1.7, 0.14, 0.0, 0.06, 0.79, 0.78, 0.22, 0.1, 0.74, 0.31, 0.0, 0.33, 0.03, 0.16, 1.06, 0.04, 0.78, 0.71, 0.0, 0.0, 0.0, 0.0, 0.12, 0.0, 0.23, 0.2, 0.06, 0.28, 0.04, 0.03], "other_optical_frequencies_cm-1": [43, 62, 83, 91, 121, 133, 137, 137, 141, 146, 147, 150, 172, 183, 191, 196, 199, 206, 221, 231, 252, 267, 277, 299, 311, 334, 370, 389, 390, 403, 405, 405, 425, 504, 507, 522, 528, 537, 584, 619, 893, 905, 919, 923, 932, 935, 944, 968, 1067, 1079], "highest_polar_longitudinal_frequency_cm-1": 1104}, "measured": ["Measured: refractive index 1.715 (hexagonal, at 589 nm, in the basal plane).", "Measured: refractive index 1.692 (hexagonal, at 589 nm, along c).", "Measured: refractive index 1.692 (at 589 nm, least principal value)."], "structure": {"cell": {"a": 9.225, "c": 21.987}, "sites": [["Na", "6b", 0, 0, 0], ["Na", "18e", 0.3675, 0, 0.25], ["Zr", "12c", 0, 0, 0.146], ["Si", "18e", 0.7022, 0, 0.25], ["O", "36f", 0.012, 0.2003, 0.6902], ["O", "36f", 0.0176, 0.1844, 0.417]], "relaxed_in": "r²SCAN", "starting_structure": "a measured one from the Crystallography Open Database"}, "ground_state": {"method": "r²SCAN", "program": "dft", "energy_above_hull_meV_per_atom": 2, "magnetic_order": "none"}, "notes_on_the_results": {"notes": ["Of the 8.97 that the ions add to the mean permittivity, 1.70 comes from the vibration at 75 cm⁻¹ (kinetic energy 85% Na), 1.06 from that at 312 cm⁻¹ (69% O and 26% Zr) and 0.79 from that at 156 cm⁻¹ (75% Na and 21% O). The polar vibrations' mean frequency, weighted by what each adds and taken over inverse squares, is 141 cm⁻¹.", "The lowest optical vibration's kinetic energy is 71% O and 18% Na, and the highest one's 69% O and 31% Si.", "The structure's symmetry forbids piezoelectricity.", "The remaining notes are on the crystal's structure and ground state.", "The crystal's relaxation began in space group R3c with 42 atoms in the primitive cell, and ended within 0.03 Å of the higher symmetry of space group R-3c."]}, "run_times": {"this_property": ["r²SCAN DFPT Γ-point phonons, permittivity and Born charges with their ground state (42 atoms, 3×3×3 k-mesh, further k-points of its own for the field's response): 2.8 min on 16 vCPUs (Intel Xeon)."]}}